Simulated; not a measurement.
{"formula": "BaAl4Se7", "space_group": "Pmn2_1", "property": "band gap", "method": {"name": "HSE06, without phonons or spin–orbit coupling, but for the values that name the coupling", "program": "dft", "known_error": "In our tests on 150 semiconductors to which it gave 1 to 4 eV, HSE06 missed the measured gap by 0.3 eV on average, and was up to about 1 eV too narrow in ionic ones."}, "notes": ["Coordinates of k are in the reciprocal axes of the conventional cell."], "values": {"band_gap_eV": 3.28, "gap_type": "indirect", "valence_top_at": "zone-boundary point k = (0.5, 0, 0.5)", "conduction_bottom_at": "Γ", "least_direct_gap_eV": 3.43, "least_direct_gap_at": "Γ", "band_gap_with_spin_orbit_eV": 3.26}, "structure": {"cell": {"a": 15.454, "b": 6.515, "c": 6.191}, "sites": [["Ba", "2a", 0, 0.1526, 0], ["Al", "4b", 0.1199, 0.6695, 0.3723], ["Al", "4b", 0.2485, 0.1845, 0.3896], ["Se", "2a", 0, 0.8634, 0.4939], ["Se", "4b", 0.1138, 0.3234, 0.4862], ["Se", "4b", 0.1152, 0.6887, 0.9894], ["Se", "4b", 0.2452, 0.1744, 0.9951]], "relaxed_in": "r²SCAN+rVV10", "starting_structure": "a calculated one from the Alexandria database"}, "ground_state": {"method": "r²SCAN+rVV10", "program": "dft", "energy_above_hull_meV_per_atom": 12, "band_gap_eV": 2.82, "magnetic_order": "none"}, "notes_on_the_results": {"notes": ["The gap with spin–orbit coupling is HSE06's, less the 0.02 eV that the coupling takes from the gap in r²SCAN on this structure."]}, "run_times": {"this_property": ["HSE06 single point with band energies (24 atoms, 18 k-points, bands at 7 k-points): 1.8 min on 32 vCPUs (Intel Xeon).", "r²SCAN single point (24 atoms, 18 k-points): 38 s on 4 vCPUs (Intel Xeon).", "r²SCAN single point (24 atoms, 60 k-points): 22 s on 16 vCPUs (Intel Xeon).", "r²SCAN single point with band energies, 2 runs (24 atoms, 18 k-points): 26 s (bands at 36 k-points) and 37 s (bands at 15 k-points) on 16 vCPUs (Intel Xeon).", "r²SCAN+SOC single point with band energies (24 atoms, 18 k-points, with a search for the band edges over many further k-points): 5.2 min on 16 vCPUs (Intel Xeon).", "Together these used 2.8 vCPU-hours.", "Of these, the runs added for a study of the band edges with spin–orbit coupling (methods run: r²SCAN, r²SCAN+SOC) used 1.8 vCPU-hours.", "A calculation may also rest on runs that weren't added for it."]}}